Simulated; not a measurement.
{"formula": "SnTe", "space_group": "Fm-3m", "property": "surface energy and work function", "of": {"face": "(1 1 1)", "termination": "half a plane of Sn, with Te at 1.83 Å beneath it as cut"}, "method": {"name": "r²SCAN+rVV10 on a slab", "program": "dft", "known_error": "In our r²SCAN tests, work functions were 0.2 eV too low on average and up to 0.7 (37 faces of 16 crystals), and five elements' mean surface energies within 21% of measurement; compounds' are untested."}, "notes": ["The surface stress is rough: in our test on one face of a metal, it went from 0.8 to 1.9 N/m with the mesh and the thickness.", "The cut leaves half of one plane on each side, and a face that ends in a whole plane can have very different values.", "The cut breaks 17.3 Sn–Te (3.16 Å) bonds per nm², for the two new faces together.", "The slab is bare and stoichiometric. A learned potential (PET-OMat) chose its cut and starting positions, from which r²SCAN+rVV10 relaxed it. A reconstruction may have been missed, and no other thickness was tried.", "The values leave out spin–orbit coupling.", "The remaining notes are on the crystal's structure and ground state.", "The ground state's two gaps alone don't show whether spin–orbit coupling has inverted the bands."], "caution": "Some of these results are doubtful; see the notes after them.", "structure": {"cell": {"a": 6.33}, "sites": [["Sn", "4a", 0, 0, 0], ["Te", "4b", 0.5, 0.5, 0.5]], "relaxed_in": "r²SCAN+rVV10", "starting_structure": "a measured one from the Crystallography Open Database", "slab": {"atoms": 16, "thickness_A": 14.6, "surface_cell": {"a": 4.48, "b": 7.75, "gamma": 90.0}}}, "values": {"surface_energy_J_per_m2": 0.4, "work_function_eV": null, "tensile_surface_stress_averaged_over_directions_N_per_m": 0.3, "outer_atoms_move_out_from_slab_middle_A": {"Sn": -0.34}}, "ground_state": {"method": "r²SCAN+rVV10", "program": "dft", "energy_above_hull_meV_per_atom": 0, "magnetic_order": "none"}, "notes_on_the_results": {"notes": ["The crystal has next to no gap, but the slab has one of 0.43 eV, and its Fermi level is taken at the middle of that. So its levels are unreliable, and aren't given as values.", "The atoms of so soft a crystal can stay where the learned potential left them, with forces under the limit, so the outer atoms' moves are unsure.", "Another cut of this face gives 0.48 J/m².", "The remaining notes are on the crystal's structure and ground state.", "The ground state's bands, in r²SCAN+rVV10, touch or overlap only slightly, and that functional can close a real gap."]}, "run_times": {"this_property": ["The learned potential PET-OMat, first guess at the structure, which DFT may not use (2 atoms): 9 s on 4 vCPUs (AMD EPYC).", "The learned potential PET-OMat, screening and relaxations of candidate slabs, 3 runs (at most 128 atoms): from 16 s (1 face) to 47 s (8 faces) on 16 vCPUs (AMD EPYC), summing to 84 s.", "r²SCAN+rVV10 relaxation in a fixed cell, 5 runs (cell with vacuum): from 40 s (10 atoms, 81 k-points, 4 steps) to 6.7 min (28 atoms, 30 k-points, 5 steps) on 16 vCPUs, summing to 11 min.", "r²SCAN+rVV10 single point, 5 runs: from 26 s (2 atoms, 3,393 k-points) to 58 s (4 atoms, 1,827 k-points) on 4 vCPUs (AMD EPYC), summing to 3.6 min.", "r²SCAN+rVV10 single point, 4 runs (cell with vacuum): from 31 s (14 atoms, 117 k-points) to 73 s (28 atoms, 63 k-points) on 16 vCPUs, summing to 3.0 min.", "r²SCAN+rVV10 single point with band energies, 5 runs (cell with vacuum): from 24 s (10 atoms, 169 k-points, bands at 23 k-points) to 2.8 min (28 atoms, 63 k-points, bands at 16 k-points) on 16 vCPUs, summing to 5.3 min.", "Together these used 5.7 vCPU-hours.", "These runs were for 5 cuts of its faces together."]}}